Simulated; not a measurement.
{"formula": "SrZn2In3", "space_group": "C2/m", "property": "plasma frequency and Fermi velocity", "method": {"name": "r²SCAN", "program": "The DFT code and BoltzTraP2 26.3.1", "known_error": "In our tests on 28 metals, its plasma frequencies missed the measured ones by 13% in the median and were mostly too high, most of all in the magnets Fe and FeSn, at 1.7 and 2.6 times the measured."}, "notes": ["BoltzTraP2 interpolated the bands from 1504 irreducible k-points. The sums over the Fermi surface are at 300 K, without spin–orbit coupling. The plasma frequency is Drude's, unscreened. All electrons are taken to have one mean free path λ, which isn't calculated. Correlations that make electrons heavier are left out."], "caution": "The crystal's structure or ground state is in some doubt; see the notes after the results.", "structure": {"cell": {"a": 18.329, "b": 4.544, "c": 8.476, "beta": 124}, "sites": [["Sr", "4i", 0.1472, 0, 0.2037], ["Zn", "4i", 0.1888, 0, 0.7091], ["Zn", "4i", 0.4885, 0, 0.1281], ["In", "4i", 0.0218, 0, 0.6937], ["In", "4i", 0.3273, 0, 0.0915], ["In", "4i", 0.3697, 0, 0.505]], "relaxed_in": "r²SCAN", "starting_structure": "a calculated one from the Alexandria database"}, "values": {"plasma_frequency_eV": 4.3, "rms_fermi_velocity_1e5_m_per_s": 7.31, "resistivity_times_mean_free_path_1e-16_ohm_m2": 21.4, "lowest_plasma_frequency_eV": 2.37, "highest_plasma_frequency_eV": 5.0, "resistivity_times_mean_free_path_along_best_axis_1e-16_ohm_m2": 16.4, "resistivity_times_mean_free_path_along_worst_axis_1e-16_ohm_m2": 54.0}, "ground_state": {"method": "r²SCAN", "program": "dft", "energy_above_hull_meV_per_atom": 80, "magnetic_order": "none"}, "notes_on_the_results": {"notes": ["The plasma frequency is 5.00 eV at 24° from the normal to the bc plane, 4.98 along b and 2.37 at 15° from [10−1], with a root mean square of 4.30. On their own k-mesh, these sums have 0.32 states per eV and atom at the Fermi level.", "The resistivity times λ is 54.0 × 10⁻¹⁶ Ω m² at 15° from [10−1] and 16.4 across that direction, with a harmonic mean of 21.4.", "The remaining notes are on the crystal's structure and ground state.", "The crystal's relaxation moved far from the starting structure."]}, "run_times": {"this_property": ["r²SCAN single point with band energies, 7 runs (12 atoms, 160 k-points): from 17 s (bands at 86 k-points) to 60 s (bands at 1,504 k-points) on 16 vCPUs, summing to 4.1 min.", "BoltzTraP2, band interpolation and Boltzmann transport, 4 runs (12 atoms, 6 bands): from 7 s (86 irreducible k-points) to 17 s (1,504 irreducible k-points) on 4 vCPUs (AMD EPYC), summing to 44 s.", "Together these used 68 vCPU-minutes."]}}